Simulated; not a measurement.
{"material": "amorphous Si₃N₄", "defect": "interstitial Co", "method": "These results are calculated by density functional theory, in the hybrid HSE06 unless a key names another functional. The film is modelled by 6 periodic cells, with no surface, which were chosen from 32 for a low energy, a wide gap and few dangling bonds. First learned NEP potentials quenched them from the melt at about 20 K/ps and a chosen density, with springs against gas molecules, and the learned PET-MAD-S 1.6 annealed those. r²SCAN then aged each by keeping whichever of over 100 local disturbances lowered it, and r²SCAN+rVV10 relaxed it to zero stress. Plain r²SCAN then relaxed its atoms once more. Each site is a random hollow of a cell. The film only relaxes about the defect, and isn't melted or annealed with it, so an impurity that was there during growth may be bonded otherwise. The search can move the defect by a bond or more, and to another place at each charge. Our plane-wave PAW DFT code relaxed each charge at fixed volume and spin, first in r²SCAN (500 eV) from distorted starts and from the neighbouring charges' structures, and then in HSE06 (450 eV) from the best of those, and at some sites also from the bond that two holes make in the cell with nothing added, at Γ. Spin–orbit coupling and zero-point motion are left out. Charged cells have Kumagai and Oba's correction, and vertical levels that of Gake et al., both in our own code, with the film's dielectric constants from perturbation theory in r²SCAN, at Γ in one to three of its cells. A carrier that is trapped away from the defect gets a point charge of its own, even in a neutral cell. Where such a neutral has one pair and no spin, the defect's point charge is shifted by the dipole of the ions' moves. With a distant carrier the correction is rough, and can be off by more than the error stated below.", "known_error": "In our tests, mostly on vacancies, H and main-group guests in oxides and nitrides, a site's thermodynamic level in HSE06 moved by 0.05 eV in VASP at the same structures (root mean square), by 0.2 in a cell four times as large, and by 0.2 with 60% more starts, which moved a mean of six sites by 0.1. Most hardly moved, and a few by 1 eV or more. Those starts moved HSE06's vertical levels by 0.4 eV, and formation energies in both HSE06 and r²SCAN by 0.2, apart from two sites in Si₃N₄. Where we compared them, HSE06's gaps of such cells lay from about 1.5 eV under measured ones (SiO₂ and AlN) to about 1 over (Nb₂O₅), so whether a level near an edge is in a real film's gap isn't settled.", "check_against_measurements": "We found no measured level of an identified defect in an amorphous nitride. In HSE06, eleven vertical levels in amorphous oxides were 0.9 eV from measured absorption, photoemission and detrapping energies (root mean square), which misses our bar of 0.6, though an absorption also has the attraction that these leave out. The error in a change was 1.2 eV, against 2.1 for predicting none. HSE06's thermodynamic levels in two silicate glasses failed against redox potentials in melts: under 80% of pairs were in order, and changes were worse than predicting none. A melt compensates each charge and these cells don't, and the errors follow the defect's charge, by about 1 eV for each unit.", "definitions": "A level is the Fermi level at which two relaxed charges are equal in energy, whatever barrier lies between them. A vertical level keeps the atoms of its first charge, and has no attraction between electron and hole. Each method's edges are its own highest filled and lowest empty levels of the same cell with nothing added. They can be tail states, and they and the film's own traps can lie on the miscoordinated atoms that a fast quench leaves. U is the level at which a charge gains an electron less that at which it loses one. It is given only at sites where every carrier is on or beside the defect, and the spin on the Co changes in both steps with no bond between anions made or broken, so its mean needn't be the difference of the mean levels. A carrier counts as spread if under about half of it lies in a sphere of 15 atoms' volume. So small a cell can't hold a shallow, hydrogen-like state. A state with no unpaired electron is spin-restricted. Some vertical levels' final states were also tried with two unpaired electrons, of parallel or opposed spins, and the lowest that is on or beside the defect counts. Each method has its own state of each charge, which is the lowest that it found before any correction, except that one with a spread carrier has to be 0.7 eV lower to count, and one with a carrier trapped elsewhere 0.5 eV. Charges that weren't tried can be lower, as the film itself can trap further carriers. A bond is any contact within 0.45 Å of the covalent radii's sum that no third atom bridges at over 80°. But two cations, or two anions, that have two N or O neighbours in common count as bonded only if they share a filled orbital near the gap. Formation energies have the Fermi level at the method's own valence edge, and exchange atoms with fcc Co. They leave out what the glass itself gained, where undoing the defect shows a gain. If the Co held all the change, its formal valence would be the charge.", "charges_tried": ["+3", "+2", "+1", "0"], "charges_left_out_as_too_large_for_the_cell": ["+4"], "sites": 6, "levels": [{"charges": "+3/+2", "above_valence_edge_in_hse06_ev": {"mean": -0.25, "standard_deviation": 0.3, "sites": 6}, "below_conduction_edge_in_hse06_ev": {"mean": 4.46, "standard_deviation": 0.4, "sites": 6}, "above_valence_edge_by_site_in_hse06_ev": [-0.24, -0.66, 0.19, -0.2, -0.13, -0.48], "above_valence_edge_where_all_carriers_are_on_or_beside_the_defect_in_hse06_ev": {"mean": -0.66, "sites": 1}, "above_valence_edge_in_r2scan_ev": {"mean": -0.74, "standard_deviation": 0.16, "sites": 6}, "notes_on_hse06": ["At 5 of the 6 sites it lies below the valence edge, so charge +3 is at best metastable.", "At 5 of the 6 sites a carrier lies mainly on the film's atoms beyond the defect's first neighbours at charge +3, in a trap that the film has anyway or that the defect made."]}, {"charges": "+2/+1", "above_valence_edge_in_hse06_ev": {"mean": 1.1, "standard_deviation": 0.38, "sites": 6}, "below_conduction_edge_in_hse06_ev": {"mean": 3.11, "standard_deviation": 0.37, "sites": 6}, "above_valence_edge_by_site_in_hse06_ev": [1.1, 1.37, 0.87, 1.7, 0.62, 0.94], "above_valence_edge_in_r2scan_ev": {"mean": 0.28, "standard_deviation": 0.4, "sites": 6}}, {"charges": "+1/0", "above_valence_edge_in_hse06_ev": {"mean": 2.43, "standard_deviation": 0.37, "sites": 6}, "below_conduction_edge_in_hse06_ev": {"mean": 1.78, "standard_deviation": 0.44, "sites": 6}, "above_valence_edge_by_site_in_hse06_ev": [2.96, 2.13, 2.1, 2.38, 2.2, 2.8], "above_valence_edge_where_all_carriers_are_on_or_beside_the_defect_in_hse06_ev": {"mean": 2.31, "standard_deviation": 0.33, "sites": 4}, "above_valence_edge_in_r2scan_ev": {"mean": 1.61, "standard_deviation": 0.36, "sites": 6}, "notes_on_hse06": ["At 2 of the 6 sites a carrier lies mainly on the film's atoms beyond the defect's first neighbours at charge 0, in a trap that the film has anyway or that the defect made."]}], "vertical_levels": [{"from_charge": "+3", "to_charge": "+2", "above_valence_edge_in_hse06_ev": {"mean": 0.25, "sites": 1}, "below_conduction_edge_in_hse06_ev": {"mean": 4.22, "sites": 1}, "above_valence_edge_by_site_in_hse06_ev": [null, 0.25, null, null, null, null], "notes_on_hse06": ["At 5 of the 6 sites there is no value, as a carrier lay away from the defect, the orbital nearest the gap wasn't the defect's, the changed state wasn't found on it, or a calculation failed. Any mean leaves such sites out."]}, {"from_charge": "+2", "to_charge": "+1", "above_valence_edge_in_hse06_ev": {"mean": 1.91, "standard_deviation": 0.44, "sites": 6}, "below_conduction_edge_in_hse06_ev": {"mean": 2.3, "standard_deviation": 0.39, "sites": 6}, "above_valence_edge_by_site_in_hse06_ev": [2.11, 2.13, 1.88, 2.43, 1.16, 1.72]}, {"from_charge": "+1", "to_charge": "+2", "above_valence_edge_in_hse06_ev": {"mean": 0.31, "standard_deviation": 0.24, "sites": 5}, "below_conduction_edge_in_hse06_ev": {"mean": 3.91, "standard_deviation": 0.29, "sites": 5}, "above_valence_edge_by_site_in_hse06_ev": [0.35, 0.31, null, 0.68, 0.07, 0.12], "notes_on_hse06": ["At 1 of the 6 sites there is no value, as a carrier lay away from the defect, the orbital nearest the gap wasn't the defect's, the changed state wasn't found on it, or a calculation failed. Any mean leaves such sites out."]}, {"from_charge": "+1", "to_charge": "0", "above_valence_edge_in_hse06_ev": {"mean": 2.84, "sites": 1}, "below_conduction_edge_in_hse06_ev": {"mean": 1.35, "sites": 1}, "above_valence_edge_by_site_in_hse06_ev": [null, null, 2.84, null, null, null], "notes_on_hse06": ["At 5 of the 6 sites there is no value, as a carrier lay away from the defect, the orbital nearest the gap wasn't the defect's, the changed state wasn't found on it, or a calculation failed. Any mean leaves such sites out."]}, {"from_charge": "0", "to_charge": "+1", "above_valence_edge_in_hse06_ev": {"mean": 1.23, "standard_deviation": 0.31, "sites": 4}, "below_conduction_edge_in_hse06_ev": {"mean": 2.94, "standard_deviation": 0.53, "sites": 4}, "above_valence_edge_by_site_in_hse06_ev": [null, 0.88, 1.33, null, 1.11, 1.61], "notes_on_hse06": ["At 2 of the 6 sites there is no value, as a carrier lay away from the defect, the orbital nearest the gap wasn't the defect's, the changed state wasn't found on it, or a calculation failed. Any mean leaves such sites out."]}], "u_by_charge_in_hse06_ev": {"+2": {"mean": 2.04, "sites": 1}, "+1": {"mean": 1.36, "standard_deviation": 0.47, "sites": 4}}, "states_in_hse06": [{"charge": "+3", "sites_by_where_its_carriers_lie": {"some trapped elsewhere in the film": 5, "on or beside the defect": 1}, "sites_where_it_is_the_lowest_of_the_charges_tried_somewhere_in_the_gap": 1, "sites_by_unpaired_electrons": {"4": 3, "2": 3}, "sites_by_element_with_most_spin": {"Co": 6}, "the_guests_spin_and_bonds_are_of": "the 1 of these sites with no carrier elsewhere", "spin_on_the_added_Co_where_the_state_has_unpaired_electrons": {"mean": 2.03, "sites": 1}, "bonds_of_the_added_Co": {"N": {"mean_number": 5.0, "mean_length_angstrom": 2.08}}, "formation_energy_in_r2scan_ev": {"mean": 1.28, "standard_deviation": 0.72, "sites": 6}}, {"charge": "+2", "sites_by_where_its_carriers_lie": {"on or beside the defect": 6}, "sites_where_it_is_the_lowest_of_the_charges_tried_somewhere_in_the_gap": 6, "sites_by_unpaired_electrons": {"3": 6}, "sites_by_element_with_most_spin": {"Co": 6}, "spin_on_the_added_Co_where_the_state_has_unpaired_electrons": {"mean": 2.67, "standard_deviation": 0.06, "sites": 6}, "bonds_of_the_added_Co": {"N": {"mean_number": 4.2, "mean_length_angstrom": 2.17}}, "formation_energy_in_r2scan_ev": {"mean": 0.53, "standard_deviation": 0.7, "sites": 6}}, {"charge": "+1", "sites_by_where_its_carriers_lie": {"on or beside the defect": 6}, "sites_where_it_is_the_lowest_of_the_charges_tried_somewhere_in_the_gap": 6, "sites_by_unpaired_electrons": {"2": 6}, "sites_by_element_with_most_spin": {"Co": 6}, "spin_on_the_added_Co_where_the_state_has_unpaired_electrons": {"mean": 1.95, "standard_deviation": 0.04, "sites": 6}, "bonds_of_the_added_Co": {"N": {"mean_number": 3.3, "mean_length_angstrom": 2.16}, "Si": {"mean_number": 0.3, "mean_length_angstrom": 2.32}}, "formation_energy_in_r2scan_ev": {"mean": 0.82, "standard_deviation": 0.35, "sites": 6}}, {"charge": "0", "sites_by_where_its_carriers_lie": {"on or beside the defect": 4, "some trapped elsewhere in the film": 2}, "sites_where_it_is_the_lowest_of_the_charges_tried_somewhere_in_the_gap": 6, "sites_by_unpaired_electrons": {"1": 4, "3": 2}, "sites_by_element_with_most_spin": {"Co": 6}, "the_guests_spin_and_bonds_are_of": "the 4 of these sites with no carrier elsewhere", "spin_on_the_added_Co_where_the_state_has_unpaired_electrons": {"mean": 1.31, "standard_deviation": 0.16, "sites": 4}, "bonds_of_the_added_Co": {"N": {"mean_number": 3.0, "mean_length_angstrom": 2.11}, "Si": {"mean_number": 1.0, "mean_length_angstrom": 2.21}}, "formation_energy_in_r2scan_ev": {"mean": 2.42, "standard_deviation": 0.5, "sites": 6}}], "film": {"cells": 6, "atoms_in_a_cell": {"N": 64, "Si": 48}, "atoms_of_all_its_cells_by_number_of_bonds_in_r2scan": {"N": {"2": 9, "3": 355, "4": 20}, "Si": {"4": 277, "5": 11}}, "density_in_r2scan_rvv10_g_per_cm3": 3.07, "static_dielectric_constant_in_r2scan": 8.51, "electronic_dielectric_constant_in_r2scan": 4.21, "gap_in_hse06_ev": 4.21, "gap_in_r2scan_ev": 3.29, "cells_found_to_trap_one_hole_stably_with_nothing_added_in_hse06": "6 of 6", "level_of_that_hole_above_valence_edge_in_hse06_ev": {"mean": 0.37, "standard_deviation": 0.08, "sites": 6}, "cells_found_to_trap_one_electron_stably_with_nothing_added_in_hse06": "6 of 6", "level_of_that_electron_above_valence_edge_in_hse06_ev": {"mean": 3.05, "standard_deviation": 0.23, "sites": 6}}, "run_times": ["a batch of r²SCAN relaxations in our DFT code, 138 runs (112 to 113 atoms): 10 to 671 s each on 16 vCPUs (AMD EPYC, Intel Xeon).", "a batch of HSE06 relaxations in our DFT code, 42 runs (112 to 113 atoms): 22 to 813 s each on 16 vCPUs (AMD EPYC).", "a batch of HSE06 single points in our DFT code, 6 runs (113 atoms): 116 to 302 s each on 16 vCPUs (AMD EPYC).", "a further HSE06 relaxation in our DFT code, 2 runs (113 atoms): 123 to 320 s each on 16 vCPUs (Intel Xeon).", "a further HSE06 single point in our DFT code, 2 runs (113 atoms): 210 to 219 s each on 8 vCPUs (Intel Xeon)."]}